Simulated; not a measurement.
{"formula": "ZnCo2O4", "space_group": "Fd-3m", "property": "relaxed structure and ground state", "method": {"name": "r²SCAN", "program": "ABINIT 10.8.3", "in_general": "The crystal is relaxed with density functional theory in ABINIT, a plane-wave PAW code, using r²SCAN, a meta-GGA functional, with spin. DFT starts from a learned potential's guess (PET-MAD or PET-OMat) where that lies near the starting structure, and from the starting structure too where the guess goes far. A few collinear magnetic orders are tried wherever a moment survives, and the relaxation keeps the starting symmetry unless such an order lowers it. All this is at 0 K, for perfectly ordered crystals, without zero-point energy, spin–orbit coupling, a Hubbard U or long-range dispersion forces. ABINIT's PAW files are the JTH set, which was made with PBE.", "caveats": ["With this program's PAW files, the formation energies of some oxides, nitrides and fluorides lay 0.04 to 0.07 eV per atom from another program's in tests."]}, "values": {"volume_Å3_per_atom": 9.4, "density_g_per_cm3": 6.24, "formation_energy_eV_per_atom": -1.497, "band_gap_eV": 1.67, "least_direct_gap_eV": 1.68, "magnetic_order": "none"}, "structure": {"origin_choice": 2, "cell": {"a": 8.073}, "sites": [["Zn", "8a", 0.125, 0.125, 0.125], ["Co", "16d", 0.5, 0.5, 0.5], ["O", "32e", 0.2641, 0.2641, 0.2641]], "relaxed_in": "r²SCAN", "starting_structure": "a calculated one from the Materials Project", "before_relaxation": {"space_group": "Fd-3m", "origin_choice": 2, "cell": {"a": 8.067}, "sites": [["Zn", "8a", 0.125, 0.125, 0.125], ["Co", "16d", 0.5, 0.5, 0.5], ["O", "32e", 0.2641, 0.2641, 0.2641]]}}, "notes_on_the_results": {"notes": ["Relaxed ZnCo₂O₄: space group Fd-3m, 14 atoms in the primitive cell, 9.40 Å³ per atom, 6.24 g/cm³", "Neighbours: Zn has 4 O at 1.94 Å [ZnO₄ tetrahedron]. Co has 6 O at 1.91 Å [CoO₆ octahedron, angles 83 to 97°]. O has 3 Co at 1.91 Å and 1 Zn at 1.94 Å. The shortest Co–Co distance is 2.85 Å, Zn–Co 3.35 Å and Zn–Zn 3.50 Å.", "Formation energy: −1.497 eV per atom, from hcp Zn (space group P6_3/mmc), ferromagnetic fcc Co (space group Fm-3m, lower in r²SCAN than its usual form) and O₂ molecules.", "Magnetism: no moments. No lower state came from starting with parallel or opposed spins.", "Band gap (r²SCAN): 1.67 eV, indirect, from a point near k = (1, 0.11, 0.11) to a point near k = (0.89, 0, 0). At their nearest, the two edges' k-points lie 0.15 Å⁻¹ apart. The least direct gap is 1.68 eV, at a point near k = (0.89, 0, 0). Here k is in the reciprocal axes of the conventional cell."]}, "run_times": {"this_calculation": ["ABINIT, r²SCAN single point, 7 runs: from 56 s (14 atoms, 3×3×3 k-mesh, light settings) to 39 min (28 atoms, 54 k-points, spin-polarised, light settings) on 16 vCPUs (AMD EPYC), summing to 66 min.", "The learned potential PET-OMat, finite-difference Hessian to precondition DFT's relaxation (14 atoms): 19 s on 4 vCPUs (AMD EPYC).", "ABINIT, r²SCAN relaxation (14 atoms, 4×4×4 k-mesh, 2 steps): 2.9 min on 16 vCPUs (AMD EPYC).", "ABINIT, r²SCAN single point, with its SCF unconverged, 2 runs (28 atoms, 54 k-points, spin-polarised, light settings): 7.6 to 7.8 h each on 16 vCPUs (AMD EPYC).", "ABINIT, check of an input that wasn't run, unfinished: 2 s on 16 vCPUs (AMD EPYC).", "ABINIT, r²SCAN single point with band energies (14 atoms, 4×4×4 k-mesh, bands at 52 k-points): 2.6 min on 16 vCPUs (Intel Xeon).", "Together these used 265 vCPU-hours."]}}